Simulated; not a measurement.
{"step": "HfBr2* → HfBr* + Br*", "face": "HfSi(210)", "about": "Part of a network of reactions for the thermal atomic layer deposition of HfSi on itself. The slab was cut from the crystal at rev-vdW-DF2's lattice (a = 6.878, b = 3.778, c = 5.234 Å), and is 6.0 Å thick, with its lowest 42% of atoms held and Si outermost. In rev-vdW-DF2 it had the lowest surface energy of 39 endings of 9 low-index faces that aren't polar, each in its smallest cell, at chemical potentials midway between those of the film's equilibria with its two neighbouring solids. In rev-vdW-DF2's tests of this slab with Cl, CO and an adatom, a finer k-mesh than the energies' moved an energy of adsorption by up to 0.004 eV (0.2%), a wider cell (where the site was the same) by 0.009 eV (0.5%), and more held layers by 0.07 eV (4.1%), where the percentages are of those energies' mean size.", "method": "Plane-wave PAW DFT in our DFT code. rev-vdW-DF2 made the structures and vibrations, from starts that learned potentials proposed, and r²SCAN+rVV10, optB88-vdW and RPBE are single points on those structures. optB88-vdW is close kin to rev-vdW-DF2, so their agreement shows little, and RPBE has no dispersion, so it binds large fragments too weakly. A star marks what is adsorbed. Each fragment is alone in its cell on a clean face, where a film that grows is crowded and rough. Energies are electronic, with no zero-point energy unless they say so. The slab is Hf24Si24, with its lowest 20 atoms held, in a cell of 1.07 nm² by 22.5 Å, with a dipole correction. Its k-mesh is 2×2 shifted for structures and 3×3 for energies, which are extrapolated from a Gaussian smearing of 0.2 eV. Each energy had a search for lower electronic states. rev-vdW-DF2's also tested for a magnet, and the other methods have spin only where it found one. Wavenumbers are with the slab held still, so by the reduced mass the stretch of a bond to one of its atoms is too low, by up to about half where that atom is much the lighter. Reactants and products are each at their lowest found, and apart, from runs that aren't among those timed here. Atoms count as bonded within 1.22 times the sum of their covalent radii plus 0.1 Å, and hollows of different stacking aren't told apart.", "search": "The learned potential PET-MAD began 18 scans and 40 guesses with the bonds half made, and refined the lowest, which it also tried at 24 other places. Another learned potential climbed from 32 copies of the lowest tops. DFT tried 3 of the lowest paths, and a lower one may exist. Moves between sites and conformers are taken to be faster than the step. One calculator jumped between all these structures, which is the likely cause of any warning on its trajectory's energy.", "known_errors": ["Against 15 barriers of small molecules on Ru, Rh, Ir and NiAl, derived from measurements (three are those of functionals that match molecular beams, one of them RPBE), the mean absolute error was 0.41 eV (46% of the mean size) in rev-vdW-DF2, 0.50 (55%) in r²SCAN+rVV10, 0.35 (39%) in optB88-vdW and 0.16 (18%) in RPBE. On average rev-vdW-DF2 put the 7 from the gas 0.56 eV (77%) too low, the 5 splittings on the surface 0.29 eV (31%) too low and the 3 recombinations 0.28 eV (22%) too high. In rev-vdW-DF2, 29 differences between them of over 0.2 eV (0.87 on average) were 58% off, and 86% had the right sign. So rev-vdW-DF2 missed our pass mark (0.2 eV and 25%, with differences under 50% off and 85% right in sign). RPBE met it. Trends between faces are barely tested. No measured case had a halogen, a precursor or a large ligand, or was on Mo or a silicide.", "In all 26 whole reactions that were checked against tabulated enthalpies (of metal halides, carbonyls and RuO₄), all four methods put the way from the gaseous precursor to the film too far uphill, by a mean 1.6 to 1.9 eV a molecule (47% to 57% of the mean size). Their spread doesn't show this error, and how it's shared among the steps is unknown.", "A random 162 steps were searched again on PET-MAD alone, about three times as hard and from another seed. In rev-vdW-DF2 its top was over 0.1 eV lower (about 14% of a typical barrier) in 24, and that much higher in 11. Only 10 of the lower ones were converged saddles that lead to the products, and those were at most 0.5 eV lower.", "As a test of the program alone, VASP made r²SCAN+rVV10 single points on the same structures for 1099 steps of smaller fragments without spin. Its barriers differed from our DFT code's by a mean 0.004 eV (0.6% of their mean size), and by at most 0.03."], "outcome": "The top is a saddle that was converged on DFT's forces, with a negative curvature along its mode. DFT relaxations from its two sides gave the structures before and after it. Those could stop at 0.05 eV/Å, so either may be a shelf and no true minimum.", "top_above_the_reactants_eV": {"rev-vdW-DF2": 1.07, "r²SCAN+rVV10": 1.24, "optB88-vdW": 1.08, "RPBE": 1.18, "range": "0.17 eV, 15% of their mean size (0.17 eV without RPBE)"}, "reaction_energy_eV": {"rev-vdW-DF2": 1.03, "r²SCAN+rVV10": 1.19, "optB88-vdW": 1.0, "RPBE": 0.98, "range": "0.21 eV, 20% of their mean size (0.19 eV without RPBE)", "signs": "agree"}, "rates": {"about": "By transition-state theory, at kT/h over the highest in free energy of the top and the two sides, with no tunnelling, diffusion or count of equivalent paths. Where two fragments meet, a constant is per site, and is to be multiplied by both coverages. The adsorbate's atoms vibrate harmonically on a rigid slab, with imaginary modes and those under 50 cm⁻¹ raised to that, which understates the entropy of what is loosely bound.", "°C": [200, 300, 400], "forward": {"rev-vdW-DF2_zero_point_change_to_the_top_eV": -0.01, "rev-vdW-DF2_prefactor_over_the_top_at_300_°C_per_s": "3.3e+12", "log10_rate_constant_per_s": {"rev-vdW-DF2": [1.2, 3.2, 4.6], "r²SCAN+rVV10": [-0.6, 1.7, 3.4], "optB88-vdW": [1.1, 3.1, 4.5], "RPBE": [0.1, 2.3, 3.8], "range": [1.8, 1.5, 1.2], "range_without_RPBE": [1.8, 1.5, 1.2]}}, "backward": {"rev-vdW-DF2_zero_point_change_to_the_top_eV": -0.01, "rev-vdW-DF2_prefactor_over_the_top_at_300_°C_per_s": "1.7e+12", "log10_rate_constant_per_s": {"rev-vdW-DF2": [11.9, 11.9, 12.0], "r²SCAN+rVV10": [11.8, 11.9, 12.0], "optB88-vdW": [11.4, 11.6, 11.7], "RPBE": [10.2, 10.5, 10.8], "range": [1.7, 1.4, 1.2], "range_without_RPBE": [0.5, 0.3, 0.3]}}}, "in_rev-vdW-DF2": {"apart": {"HfBr2*": "Hf to 3 Hf and 2 Si; Br to 1 Hf (×2)", "HfBr*": "Hf to 4 Hf and 2 Si; Br to 1 Hf", "Br*": "Br to 1 Hf"}, "along_the_path": {"before": {"eV_against_the_top_on_the_structures_mesh": -0.28, "parting_Hf1–Br3_Å": 2.62, "bonded": "Hf to 4 Hf and 2 Si; Br to 1 Hf (×2)"}, "top": {"eV_against_the_top_on_the_structures_mesh": 0.0, "parting_Hf1–Br3_Å": 3.52, "bonded": "Hf to 4 Hf and 2 Si; Br to 1 Hf; Br to 2 Hf"}, "after": {"eV_against_the_top_on_the_structures_mesh": -0.01, "parting_Hf1–Br3_Å": 3.89, "bonded": "Hf to 4 Hf and 2 Si; Br to 1 Hf; Br to 2 Hf"}}, "at_the_top": {"bonds_to_the_slab_Å": {"Hf1–Si(s)": [2.5, 2.73], "Hf1–Hf(s)": [3.12, 3.18, 3.35, 3.54], "Br2–Hf(s)": [2.89], "Br3–Hf(s)": [2.9, 2.91]}, "own_bonds_Å": {"Hf1–Br2": 2.6}, "bader_charge_e": -0.28, "bader_charges_e": {"Hf1": 1.0, "Br2": -0.64, "Br3": -0.64}, "work_function_eV": {"clean": 4.4, "with_it": 4.34}, "d_band_centre_of_the_bonded_atoms_when_clean_eV": 1.41, "largest_move_of_a_slab_atom_Å": 0.43, "wavenumbers_cm-1": "21i 49 53 66 68 81 122 140 197", "structure_Å": "Hf1 0.00 0.00 1.37; Br2 1.35 -1.88 2.56; Br3 -2.87 -2.00 1.83; Si(s) -0.08 -0.13 -1.13; Hf(s) 2.29 1.11 -0.81; Hf(s) -1.63 -2.29 -0.77; Hf(s) 1.65 -2.04 -0.31; Hf(s) -0.62 2.55 -0.44; Si(s) -2.28 0.49 -0.05; Hf(s) -4.58 -0.97 -0.29"}}, "run_times": ["a search for a fragment's poses with the learned potential PET-MAD (51 atoms): 201 s on 16 vCPUs (AMD EPYC).", "a search for a step's saddles with the learned potential PET-MAD (51 atoms): 520 s on 16 vCPUs (Intel Xeon).", "rev-vdW-DF2 search for a saddle and its ends in our DFT code, with the learned potential PET-MAD choosing the steps, 2 runs (51 atoms): 225 to 838 s each on 16 vCPUs (AMD EPYC, Intel Xeon).", "rev-vdW-DF2 relaxation of a slab in our DFT code (48 atoms): 69 s on 16 vCPUs (Intel Xeon).", "rev-vdW-DF2 single point on a slab in our DFT code, with a search for lower electronic states, 3 runs (48 to 51 atoms): 25 to 248 s each on 16 vCPUs (AMD EPYC, Intel Xeon).", "r²SCAN+rVV10 single point on a slab in our DFT code, with a search for lower electronic states, 2 runs (48 to 51 atoms): 90 to 122 s each on 16 vCPUs (AMD EPYC).", "optB88-vdW single point on a slab in our DFT code, with a search for lower electronic states, 2 runs (48 to 51 atoms): 50 to 98 s each on 16 vCPUs (AMD EPYC, Intel Xeon).", "RPBE single point on a slab in our DFT code, with a search for lower electronic states, 2 runs (48 to 51 atoms): 24 to 40 s each on 16 vCPUs (AMD EPYC).", "searches for saddles and their ends with a learned potential, and not DFT (51 atoms): 24 s on one shared H100.", "rev-vdW-DF2 force constants of an adsorbate by finite differences in our DFT code (51 atoms): 547 s on 16 vCPUs (Intel Xeon)."]}